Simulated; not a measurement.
{"material": "amorphous TiO₂ on Si", "family": "amorphous insulators on silicon, germanium and other cubic channels", "design": {"channel": "Si", "host": "Ti", "guest": null, "share": 0.4, "nitrogen": 0}, "what": "one periodic stack of amorphous TiO₂ and Si(001), with two interfaces", "formula": "Ti38O92Si88", "method": "A stack is periodic, with two abrupt interfaces on Si(001), and has no native oxide, interlayer, hydrogen or fixed charge. The insulator has just enough extra anions to take the electrons of the faces' cut bonds. The insulator was melted and quenched between the faces by the learned potential PET-MAD, with every mass set to 25 u, under restraints that keep the channel whole, its back bonds free of anions, the anions apart and the film unpolarised. Then r²SCAN relaxed it for up to about eight steps at one k-point, with the channel's inner planes held, and lined up the two sides by the potentials at their atoms. The insulator's edges are medians over 6 cells of the glass alone, which PET-MAD quenched and r²SCAN relaxed. They are from PBE0 with 1/ε∞ of exact exchange, in one snapshot of PET-MAD's zero-point and 300 K vibrations. The channel's edges are HSE06's at r²SCAN's lattice, with the valence edge raised as spin–orbit coupling raises r²SCAN's. The code is our DFT code, but for the channel's lattice and spin–orbit shift and the glass's ε∞, which are VASP's.", "check_against_measurements": {"summary": "This method failed its check, against internal photoemission from one group on 12 channels and photoemission from seven groups on silicon. Between channels, a change in the insulator's conduction edge over the channel's valence edge was 0.68 eV off (root mean square), where 0.5 was allowed and predicting no change gives 0.70. A change of insulator was 0.69 eV off for electrons, against 0.64, and 0.87 for holes, against 0.92. Without silica, both were about twice as far off as predicting no change. Against internal photoemission, the conduction edges of insulators other than silica lay 0.5 eV too low on silicon, on average, and 0.5 eV too high on germanium. Barriers for holes were 0.7 eV too high on average, and Al₂O₃'s and HfO₂'s on silicon 0.9 to 2.3 eV too high. Nine of the alloy channels weren't compared, SiGe among them. The channel's gap, which the barrier for electrons subtracts, is unchecked, as are the density, the permittivity and the bonds.", "properties": {}}, "caveats": ["The potential feels no long-range field, and it sets where the ions near the interface end up, and so the interface's dipole. Melting eight pairs again in r²SCAN moved their mean barriers by up to 0.7 eV, and the standard errors leave that out.", "A stack has a gap if r²SCAN gives it over 0.3 eV at its one k-point. The others are averaged in, and the mean is unsound if they are the majority.", "By our own rule, a cell is partly crystallised if its cations' strongest Bragg peak is over half a perfect crystal's. Glassy ones have 0.15 to 0.4 of it, and some lie between.", "The hybrid's gaps of these glasses can miss those of real films by about 2 eV either way. Silica's is 9.9 eV against a measured 8.9 (Afanas'ev and Stesmans, 2000)."], "against_photoemission": "In this design's mean, the barrier for holes is 1.27 eV above one group's measured value.", "this_stack": {"electron_barrier_ev": null, "hole_barrier_ev": null, "r2scan_gap_at_one_k_point_ev": 0.102}, "mean_of_all_stacks": {"electron_barrier_ev": null, "hole_barrier_ev": null, "percent_with_a_gap": 20.0}, "partly_crystallised": false, "strongest_bragg_peak_of_the_cations": 0.241, "mean_atom_of_the_channel_faces": {"bonds_to_insulator_anions": 2.062, "bonds_to_insulator_cations": 0.0, "bonds_along_the_face": 0.0, "share_with_under_four_bonds": 0.0}, "largest_force_left_ev_angstrom": 0.078, "quench_ps": 14.7, "structure_from_learned_potential": {"lattice_angstrom": [[10.88, 0.0, 0.0], [0.0, 10.88, 0.0], [0.0, 0.0, 30.528]], "sites_fractional": [["Si", 0.9796, 0.969, 0.4506], ["Si", 0.2614, 0.2718, 0.4376], ["Si", 0.019, 0.529, 0.4495], ["Si", 0.2442, 0.7177, 0.4486], ["Si", 0.5226, 0.0231, 0.4401], ["Si", 0.7292, 0.2251, 0.4444], ["Si", 0.4727, 0.4701, 0.4431], ["Si", 0.7484, 0.7855, 0.449], ["Si", 0.1164, 0.386, 0.3998], ["Si", 0.3726, 0.125, 0.3983], ["Si", 0.1274, 0.8663, 0.4059], ["Si", 0.3753, 0.6189, 0.399], ["Si", 0.626, 0.372, 0.401], ["Si", 0.8805, 0.1189, 0.4037], ["Si", 0.6284, 0.8833, 0.3959], ["Si", 0.8668, 0.633, 0.4071], ["Si", 0.998, 0.2496, 0.3577], ["Si", 0.2455, 0.9944, 0.3578], ["Si", 0.9979, 0.7486, 0.3589], ["Si", 0.248, 0.5001, 0.3546], ["Si", 0.5005, 0.2502, 0.3553], ["Si", 0.7567, 0.0052, 0.3547], ["Si", 0.5002, 0.7499, 0.3564], ["Si", 0.7517, 0.5029, 0.3589], ["Si", 0.125, 0.125, 0.3118], ["Si", 0.375, 0.375, 0.3118], ["Si", 0.125, 0.625, 0.3118], ["Si", 0.375, 0.875, 0.3118], ["Si", 0.625, 0.125, 0.3118], ["Si", 0.875, 0.375, 0.3118], ["Si", 0.625, 0.625, 0.3118], ["Si", 0.875, 0.875, 0.3118], ["Si", 0.0, 0.0, 0.2673], ["Si", 0.25, 0.25, 0.2673], ["Si", 0.0, 0.5, 0.2673], ["Si", 0.25, 0.75, 0.2673], ["Si", 0.5, 0.0, 0.2673], ["Si", 0.75, 0.25, 0.2673], ["Si", 0.5, 0.5, 0.2673], ["Si", 0.75, 0.75, 0.2673], ["Si", 0.125, 0.375, 0.2227], ["Si", 0.375, 0.125, 0.2227], ["Si", 0.125, 0.875, 0.2227], ["Si", 0.375, 0.625, 0.2227], ["Si", 0.625, 0.375, 0.2227], ["Si", 0.875, 0.125, 0.2227], ["Si", 0.625, 0.875, 0.2227], ["Si", 0.875, 0.625, 0.2227], ["Si", 0.0, 0.25, 0.1782], ["Si", 0.25, 0.0, 0.1782], ["Si", 0.0, 0.75, 0.1782], ["Si", 0.25, 0.5, 0.1782], ["Si", 0.5, 0.25, 0.1782], ["Si", 0.75, 0.0, 0.1782], ["Si", 0.5, 0.75, 0.1782], ["Si", 0.75, 0.5, 0.1782], ["Si", 0.125, 0.125, 0.1336], ["Si", 0.375, 0.375, 0.1336], ["Si", 0.125, 0.625, 0.1336], ["Si", 0.375, 0.875, 0.1336], ["Si", 0.625, 0.125, 0.1336], ["Si", 0.875, 0.375, 0.1336], ["Si", 0.625, 0.625, 0.1336], ["Si", 0.875, 0.875, 0.1336], ["Si", 0.0026, 0.998, 0.089], ["Si", 0.2482, 0.2509, 0.0878], ["Si", 0.999, 0.5002, 0.0863], ["Si", 0.2512, 0.7484, 0.087], ["Si", 0.496, 0.0032, 0.088], ["Si", 0.7512, 0.2474, 0.0892], ["Si", 0.5017, 0.4988, 0.0896], ["Si", 0.7484, 0.7532, 0.0906], ["Si", 0.1285, 0.3775, 0.0408], ["Si", 0.3665, 0.1209, 0.0415], ["Si", 0.1285, 0.8781, 0.0421], ["Si", 0.3775, 0.6185, 0.0438], ["Si", 0.6185, 0.3639, 0.0453], ["Si", 0.8781, 0.1246, 0.0449], ["Si", 0.6255, 0.8785, 0.0462], ["Si", 0.8717, 0.6353, 0.0444], ["Si", 0.0158, 0.2327, 0.0002], ["Si", 0.2226, 0.0221, 0.9951], ["Si", 0.979, 0.7767, 0.0018], ["Si", 0.2792, 0.4772, 0.9953], ["Si", 0.4759, 0.2649, 0.0015], ["Si", 0.7703, 0.9813, 0.0026], ["Si", 0.5134, 0.7403, 0.0041], ["Si", 0.7377, 0.5637, 0.99], ["Ti", 0.8131, 0.9577, 0.9056], ["O", 0.458, 0.8788, 0.6523], ["Ti", 0.8907, 0.3983, 0.9163], ["O", 0.4269, 0.8188, 0.9709], ["Ti", 0.1551, 0.5276, 0.79], ["O", 0.2163, 0.586, 0.8451], ["O", 0.4257, 0.2625, 0.7324], ["O", 0.5128, 0.5181, 0.4909], ["O", 0.6284, 0.7223, 0.8166], ["O", 0.5506, 0.1304, 0.5834], ["O", 0.4552, 0.3712, 0.5685], ["Ti", 0.8679, 0.9433, 0.756], ["O", 0.0703, 0.0497, 0.5832], ["Ti", 0.76, 0.3624, 0.643], ["O", 0.1635, 0.2279, 0.712], ["O", 0.9573, 0.4761, 0.4942], ["O", 0.6759, 0.723, 0.6561], ["O", 0.6195, 0.6524, 0.9802], ["Ti", 0.4887, 0.7989, 0.5115], ["O", 0.248, 0.9833, 0.9432], ["O", 0.0216, 0.7108, 0.9557], ["Ti", 0.8348, 0.8252, 0.6639], ["O", 0.3579, 0.8937, 0.8481], ["O", 0.8211, 0.076, 0.5681], ["Ti", 0.5967, 0.1199, 0.9138], ["O", 0.8938, 0.4298, 0.6713], ["Ti", 0.7438, 0.1409, 0.707], ["O", 0.3779, 0.368, 0.9839], ["O", 0.5276, 0.028, 0.7971], ["O", 0.4787, 0.8782, 0.5634], ["O", 0.6722, 0.2995, 0.6991], ["O", 0.0407, 0.9664, 0.7428], ["O", 0.2425, 0.8212, 0.5992], ["O", 0.2757, 0.5488, 0.752], ["O", 0.9481, 0.2922, 0.9583], ["O", 0.4142, 0.6405, 0.647], ["O", 0.1537, 0.9891, 0.6703], ["O", 0.0495, 0.0175, 0.4941], ["O", 0.3683, 0.3664, 0.4537], ["Ti", 0.0198, 0.1092, 0.698], ["O", 0.2356, 0.8547, 0.7839], ["O", 0.2905, 0.1317, 0.8089], ["O", 0.1321, 0.6229, 0.4628], ["O", 0.2423, 0.5312, 0.947], ["Ti", 0.1239, 0.0639, 0.9085], ["O", 0.7661, 0.8425, 0.7239], ["O", 0.8264, 0.6113, 0.8573], ["O", 0.5512, 0.217, 0.9587], ["O", 0.6393, 0.4722, 0.6272], ["Ti", 0.9133, 0.7019, 0.8149], ["O", 0.9127, 0.6818, 0.6869], ["O", 0.0294, 0.7377, 0.8684], ["Ti", 0.0591, 0.366, 0.692], ["O", 0.4753, 0.9443, 0.4812], ["O", 0.8159, 0.3233, 0.8777], ["O", 0.5248, 0.7544, 0.8962], ["O", 0.0171, 0.5162, 0.9012], ["Ti", 0.6923, 0.0651, 0.6033], ["O", 0.7849, 0.2796, 0.4898], ["O", 0.7705, 0.0789, 0.7695], ["O", 0.7844, 0.7898, 0.9043], ["O", 0.8645, 0.8759, 0.4636], ["Ti", 0.647, 0.1263, 0.8144], ["Ti", 0.4042, 0.7811, 0.605], ["Ti", 0.5463, 0.5032, 0.5489], ["Ti", 0.1929, 0.8218, 0.8446], ["O", 0.6974, 0.4267, 0.0041], ["O", 0.69, 0.532, 0.7129], ["O", 0.7652, 0.1804, 0.6417], ["Ti", 0.168, 0.6089, 0.9016], ["O", 0.9597, 0.0258, 0.9117], ["O", 0.7065, 0.9237, 0.6354], ["Ti", 0.4039, 0.8553, 0.9126], ["O", 0.3346, 0.7471, 0.4896], ["O", 0.8747, 0.8805, 0.9854], ["O", 0.9658, 0.8469, 0.6273], ["O", 0.8727, 0.0121, 0.6892], ["O", 0.813, 0.6243, 0.7712], ["O", 0.1136, 0.1268, 0.9794], ["O", 0.3862, 0.3673, 0.8429], ["O", 0.2852, 0.1528, 0.5554], ["Ti", 0.549, 0.3838, 0.8373], ["Ti", 0.1143, 0.9191, 0.6171], ["O", 0.0199, 0.4683, 0.7388], ["O", 0.5418, 0.7349, 0.7253], ["Ti", 0.5886, 0.8709, 0.6859], ["Ti", 0.3617, 0.9888, 0.797], ["Ti", 0.5756, 0.5885, 0.6659], ["O", 0.6139, 0.0403, 0.7016], ["O", 0.9225, 0.22, 0.7222], ["Ti", 0.8742, 0.5547, 0.7183], ["O", 0.0535, 0.6668, 0.7867], ["O", 0.4596, 0.4854, 0.7006], ["Ti", 0.4076, 0.2168, 0.5873], ["O", 0.5754, 0.2221, 0.8642], ["O", 0.3293, 0.0053, 0.7308], ["O", 0.7217, 0.0274, 0.9525], ["O", 0.6219, 0.126, 0.4573], ["O", 0.8065, 0.547, 0.9422], ["O", 0.7197, 0.0419, 0.8663], ["O", 0.4833, 0.0102, 0.9104], ["Ti", 0.2972, 0.5809, 0.693], ["O", 0.7167, 0.4857, 0.5379], ["O", 0.5956, 0.5106, 0.8718], ["O", 0.1825, 0.4685, 0.6726], ["Ti", 0.2481, 0.272, 0.8382], ["Ti", 0.3225, 0.1674, 0.7021], ["Ti", 0.6327, 0.6416, 0.7642], ["Ti", 0.9162, 0.6692, 0.9084], ["Ti", 0.1963, 0.8887, 0.7247], ["O", 0.5535, 0.4961, 0.7835], ["Ti", 0.5511, 0.3756, 0.7351], ["O", 0.2244, 0.7424, 0.6991], ["O", 0.8782, 0.8633, 0.8079], ["O", 0.3606, 0.1953, 0.6461], ["Ti", 0.8456, 0.3903, 0.528], ["O", 0.0129, 0.2502, 0.5445], ["O", 0.8423, 0.3375, 0.5897], ["Ti", 0.1324, 0.1375, 0.5268], ["O", 0.1712, 0.2115, 0.8877], ["O", 0.4835, 0.6542, 0.5635], ["O", 0.6475, 0.7595, 0.4877], ["O", 0.1436, 0.3652, 0.8081], ["Ti", 0.9415, 0.1795, 0.593], ["O", 0.1888, 0.2154, 0.4787], ["O", 0.0199, 0.2183, 0.6463], ["O", 0.6197, 0.2799, 0.7879], ["Ti", 0.6512, 0.6693, 0.8715], ["O", 0.1339, 0.9673, 0.8591], ["O", 0.2501, 0.7624, 0.9014]]}, "structure_after_r2scan": {"lattice_angstrom": [[10.88, 0.0, 0.0], [0.0, 10.88, 0.0], [0.0, 0.0, 30.528]], "sites_fractional": [["Si", 0.9818, 0.9659, 0.4494], ["Si", 0.2654, 0.272, 0.4372], ["Si", 0.0214, 0.5275, 0.4495], ["Si", 0.2457, 0.7144, 0.4481], ["Si", 0.5239, 0.0223, 0.4394], ["Si", 0.73, 0.2213, 0.4439], ["Si", 0.4754, 0.4675, 0.4417], ["Si", 0.752, 0.7849, 0.4477], ["Si", 0.1179, 0.3846, 0.4002], ["Si", 0.3737, 0.1241, 0.3983], ["Si", 0.1298, 0.8643, 0.4058], ["Si", 0.377, 0.6175, 0.3988], ["Si", 0.6286, 0.3697, 0.4008], ["Si", 0.8822, 0.1175, 0.4039], ["Si", 0.6295, 0.8827, 0.3957], ["Si", 0.8687, 0.6311, 0.4075], ["Si", 0.9985, 0.2495, 0.3576], ["Si", 0.2458, 0.9943, 0.3575], ["Si", 0.9986, 0.7478, 0.3587], ["Si", 0.2481, 0.4995, 0.3545], ["Si", 0.5009, 0.2496, 0.3551], ["Si", 0.7571, 0.0054, 0.3544], ["Si", 0.5005, 0.7499, 0.3562], ["Si", 0.7526, 0.5025, 0.3586], ["Si", 0.125, 0.125, 0.3118], ["Si", 0.375, 0.375, 0.3118], ["Si", 0.125, 0.625, 0.3118], ["Si", 0.375, 0.875, 0.3118], ["Si", 0.625, 0.125, 0.3118], ["Si", 0.875, 0.375, 0.3118], ["Si", 0.625, 0.625, 0.3118], ["Si", 0.875, 0.875, 0.3118], ["Si", 0.0, 0.0, 0.2673], ["Si", 0.25, 0.25, 0.2673], ["Si", 0.0, 0.5, 0.2673], ["Si", 0.25, 0.75, 0.2673], ["Si", 0.5, 0.0, 0.2673], ["Si", 0.75, 0.25, 0.2673], ["Si", 0.5, 0.5, 0.2673], ["Si", 0.75, 0.75, 0.2673], ["Si", 0.125, 0.375, 0.2227], ["Si", 0.375, 0.125, 0.2227], ["Si", 0.125, 0.875, 0.2227], ["Si", 0.375, 0.625, 0.2227], ["Si", 0.625, 0.375, 0.2227], ["Si", 0.875, 0.125, 0.2227], ["Si", 0.625, 0.875, 0.2227], ["Si", 0.875, 0.625, 0.2227], ["Si", 0.0, 0.25, 0.1782], ["Si", 0.25, 0.0, 0.1782], ["Si", 0.0, 0.75, 0.1782], ["Si", 0.25, 0.5, 0.1782], ["Si", 0.5, 0.25, 0.1782], ["Si", 0.75, 0.0, 0.1782], ["Si", 0.5, 0.75, 0.1782], ["Si", 0.75, 0.5, 0.1782], ["Si", 0.125, 0.125, 0.1336], ["Si", 0.375, 0.375, 0.1336], ["Si", 0.125, 0.625, 0.1336], ["Si", 0.375, 0.875, 0.1336], ["Si", 0.625, 0.125, 0.1336], ["Si", 0.875, 0.375, 0.1336], ["Si", 0.625, 0.625, 0.1336], ["Si", 0.875, 0.875, 0.1336], ["Si", 0.0006, 0.0, 0.0897], ["Si", 0.248, 0.2514, 0.088], ["Si", 0.9989, 0.5011, 0.087], ["Si", 0.251, 0.7487, 0.0876], ["Si", 0.4948, 0.0035, 0.0888], ["Si", 0.7499, 0.2501, 0.0898], ["Si", 0.5022, 0.4992, 0.0892], ["Si", 0.7464, 0.7546, 0.0908], ["Si", 0.128, 0.3793, 0.0414], ["Si", 0.3672, 0.1206, 0.0419], ["Si", 0.1267, 0.879, 0.0436], ["Si", 0.3758, 0.6194, 0.0439], ["Si", 0.62, 0.3648, 0.0449], ["Si", 0.876, 0.1278, 0.0459], ["Si", 0.621, 0.879, 0.0464], ["Si", 0.8707, 0.6352, 0.0456], ["Si", 0.0157, 0.2336, 0.0016], ["Si", 0.2207, 0.0221, 0.997], ["Si", 0.9743, 0.7812, 0.0041], ["Si", 0.2794, 0.4765, 0.9959], ["Si", 0.4768, 0.2638, 0.0017], ["Si", 0.7662, 0.9849, 0.0046], ["Si", 0.513, 0.7383, 0.0037], ["Si", 0.7402, 0.5639, 0.9902], ["Ti", 0.8203, 0.9595, 0.9089], ["O", 0.4681, 0.8619, 0.6509], ["Ti", 0.8927, 0.3998, 0.9178], ["O", 0.429, 0.8103, 0.9682], ["Ti", 0.1637, 0.4929, 0.7849], ["O", 0.2211, 0.5265, 0.8449], ["O", 0.4366, 0.2473, 0.732], ["O", 0.5205, 0.5177, 0.489], ["O", 0.6421, 0.7105, 0.813], ["O", 0.561, 0.1199, 0.5817], ["O", 0.4637, 0.3615, 0.5666], ["Ti", 0.876, 0.9223, 0.7516], ["O", 0.0806, 0.038, 0.5819], ["Ti", 0.7686, 0.3466, 0.642], ["O", 0.176, 0.2126, 0.7093], ["O", 0.9622, 0.4713, 0.4945], ["O", 0.6889, 0.7069, 0.6533], ["O", 0.6208, 0.6508, 0.9814], ["Ti", 0.4924, 0.7964, 0.5089], ["O", 0.2444, 0.9783, 0.9457], ["O", 0.0167, 0.7208, 0.9575], ["Ti", 0.8503, 0.8132, 0.6627], ["O", 0.3642, 0.8939, 0.8477], ["O", 0.8324, 0.0627, 0.567], ["Ti", 0.5978, 0.1177, 0.9136], ["O", 0.9062, 0.413, 0.6688], ["Ti", 0.7585, 0.1213, 0.7057], ["O", 0.379, 0.368, 0.9854], ["O", 0.5374, 0.0191, 0.7977], ["O", 0.4868, 0.8683, 0.5625], ["O", 0.6852, 0.2843, 0.6989], ["O", 0.055, 0.9527, 0.7402], ["O", 0.2517, 0.8045, 0.5973], ["O", 0.289, 0.5219, 0.7502], ["O", 0.9465, 0.2908, 0.9596], ["O", 0.4227, 0.6248, 0.6455], ["O", 0.1635, 0.9692, 0.6677], ["O", 0.0549, 0.0119, 0.4929], ["O", 0.3706, 0.3665, 0.4548], ["Ti", 0.0323, 0.0913, 0.6971], ["O", 0.2416, 0.8466, 0.7838], ["O", 0.2978, 0.1171, 0.8085], ["O", 0.1332, 0.6218, 0.4636], ["O", 0.2431, 0.5287, 0.9479], ["Ti", 0.1298, 0.0636, 0.91], ["O", 0.7634, 0.8222, 0.7236], ["O", 0.8366, 0.6073, 0.8579], ["O", 0.5486, 0.2166, 0.9581], ["O", 0.6495, 0.4562, 0.6263], ["Ti", 0.9295, 0.6789, 0.8122], ["O", 0.9279, 0.6689, 0.6884], ["O", 0.0532, 0.7181, 0.8672], ["Ti", 0.0757, 0.3481, 0.6864], ["O", 0.4744, 0.9427, 0.4805], ["O", 0.8246, 0.3266, 0.8773], ["O", 0.5477, 0.7572, 0.8944], ["O", 0.0223, 0.5121, 0.9045], ["Ti", 0.7014, 0.0496, 0.6012], ["O", 0.7876, 0.2748, 0.4896], ["O", 0.7793, 0.0564, 0.7709], ["O", 0.8055, 0.7924, 0.9035], ["O", 0.8662, 0.8754, 0.4639], ["Ti", 0.6626, 0.1145, 0.8127], ["Ti", 0.4146, 0.7686, 0.6035], ["Ti", 0.5521, 0.4949, 0.5467], ["Ti", 0.2017, 0.8245, 0.8442], ["O", 0.6992, 0.4257, 0.0033], ["O", 0.7042, 0.5194, 0.7106], ["O", 0.7707, 0.1648, 0.6404], ["Ti", 0.1809, 0.5882, 0.8959], ["O", 0.964, 0.034, 0.9156], ["O", 0.7156, 0.9109, 0.634], ["Ti", 0.4187, 0.8445, 0.909], ["O", 0.3365, 0.743, 0.4896], ["O", 0.8705, 0.8844, 0.9878], ["O", 0.9789, 0.8271, 0.6238], ["O", 0.8848, 0.986, 0.6866], ["O", 0.8285, 0.6006, 0.7703], ["O", 0.1163, 0.1301, 0.9816], ["O", 0.3984, 0.3504, 0.8368], ["O", 0.296, 0.1405, 0.5548], ["Ti", 0.5605, 0.3727, 0.8347], ["Ti", 0.1238, 0.9028, 0.6139], ["O", 0.0352, 0.4456, 0.7352], ["O", 0.5492, 0.7115, 0.7212], ["Ti", 0.603, 0.8565, 0.6843], ["Ti", 0.3735, 0.9804, 0.7942], ["Ti", 0.5866, 0.5773, 0.6636], ["O", 0.623, 0.0205, 0.7019], ["O", 0.9271, 0.1936, 0.7216], ["Ti", 0.8889, 0.5363, 0.716], ["O", 0.0713, 0.6351, 0.7864], ["O", 0.4721, 0.4693, 0.6987], ["Ti", 0.4187, 0.2064, 0.5852], ["O", 0.5885, 0.2172, 0.864], ["O", 0.3397, 0.9921, 0.7291], ["O", 0.7198, 0.0293, 0.9543], ["O", 0.6221, 0.1243, 0.4582], ["O", 0.8102, 0.5505, 0.9425], ["O", 0.7287, 0.0357, 0.8681], ["O", 0.4849, 0.0069, 0.9104], ["Ti", 0.3123, 0.5627, 0.6911], ["O", 0.7226, 0.4797, 0.5386], ["O", 0.6018, 0.5056, 0.8689], ["O", 0.1989, 0.4525, 0.6683], ["Ti", 0.2568, 0.2591, 0.8366], ["Ti", 0.3364, 0.1541, 0.7002], ["Ti", 0.6473, 0.6275, 0.7598], ["Ti", 0.9309, 0.6698, 0.9086], ["Ti", 0.2074, 0.8742, 0.7224], ["O", 0.568, 0.485, 0.7807], ["Ti", 0.5644, 0.3605, 0.7333], ["O", 0.2396, 0.7243, 0.7002], ["O", 0.9046, 0.8378, 0.8032], ["O", 0.3748, 0.1852, 0.6446], ["Ti", 0.8508, 0.3837, 0.5275], ["O", 0.0238, 0.2407, 0.5437], ["O", 0.8493, 0.3231, 0.588], ["Ti", 0.1421, 0.1278, 0.5252], ["O", 0.1853, 0.2075, 0.8886], ["O", 0.4924, 0.6429, 0.5639], ["O", 0.6516, 0.7577, 0.4869], ["O", 0.1481, 0.3286, 0.8017], ["Ti", 0.9518, 0.1665, 0.5907], ["O", 0.1967, 0.2115, 0.4786], ["O", 0.0283, 0.2062, 0.6446], ["O", 0.6331, 0.2711, 0.7875], ["Ti", 0.6653, 0.6593, 0.8675], ["O", 0.135, 0.9629, 0.862], ["O", 0.2715, 0.7402, 0.8943]]}, "definitions": "The barrier for holes is the channel's valence edge less the insulator's, and that for electrons is the insulator's conduction edge less the channel's. By our own rule, the glass's valence edge passes over one filled level for every 20 anions, which in oxides usually puts it 0.2 to 0.7 eV under the highest, and with nitrogen can put it further. Its conduction edge passes over up to as many empty levels that are spread over fewer than ten atoms.", "notes_on_the_results": {"why_null": "Most of this design's stacks have no gap, so charge can cross their interfaces and pin the line-up. The mean barriers are left null, as are those of each stack with no gap."}, "run_times": ["r²SCAN and HSE06 on the channel's crystal in our DFT code (8 atoms): 26 s on 16 vCPUs (Intel Xeon).", "melt, quench and vibrations of the glass with PET-MAD, 6 runs (105 atoms): 1,273 to 3,228 s each on 4 vCPUs (AMD EPYC, Intel Xeon).", "r²SCAN relaxation of the glass in our DFT code, 6 runs (105 atoms): 143 to 1,404 s each on 16 vCPUs (AMD EPYC, Intel Xeon).", "levels of the glass in our DFT code, once with HSE06 and twice with dielectric-dependent PBE0, 6 runs (105 atoms): 282 to 732 s each on 16 vCPUs (AMD EPYC).", "melt and quench of the insulator on the channel with PET-MAD, 10 runs (218 atoms): 821 to 1,758 s each on 16 vCPUs (AMD EPYC, Intel Xeon).", "r²SCAN relaxation of the stack in our DFT code, 10 runs (218 atoms): 138 to 265 s each on 16 vCPUs (AMD EPYC)."]}